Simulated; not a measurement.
{"formula": "SrCo2(PO4)2", "space_group": "P-1", "property": "Bader charges", "method": {"name": "r²SCAN+U (U = 2.3 eV on Co), with Bader's analysis of the density", "program": "our DFT code", "known_error": "In our tests on over 100 crystals, our DFT code's and VASP's mean charges of an element differed by 0.01 e in the median, and by about 0.3 e at most, in perchlorates, where our DFT code's match a calculation with all the electrons."}, "notes": ["Sites are numbered by element in the order of the structure's list, and are given only where an element's atoms differ by 0.05 e or more.", "A Bader charge is not an oxidation state: in a salt it's usually smaller, and in an alloy it also counts how the atoms share the space.", "Our own script averages the atoms' charges, and gives any maximum of the density on a bond between two like atoms of a non-metal or metalloid to those atoms.", "The remaining notes are on the crystal's structure and ground state.", "In our tests on oxides, the gap in r²SCAN with a U missed measured ones by 0.5 eV on average, and was about as often too wide as too narrow.", "r²SCAN+U can choose the wrong magnetic order, or give one to a crystal that really has none."], "values": {"mean_charges_e": {"Sr": 1.71, "Co": 1.43, "P": 3.87, "O": -1.54}, "charges_of_unlike_sites_e": {"O1": -1.53, "O2": -1.54, "O3": -1.57, "O4": -1.51, "O5": -1.58, "O6": -1.54, "O7": -1.51, "O8": -1.54}, "mean_basin_volumes_Å3": {"Sr": 17.1, "Co": 11.5, "P": 2.8, "O": 16.1}}, "structure": {"cell": {"a": 5.02, "b": 8.661, "c": 9.294, "alpha": 114.27, "beta": 102.92, "gamma": 92.97}, "sites": [["Sr", "2i", 0.225, 0.2336, 0.0531], ["Co", "2i", 0.1592, 0.4174, 0.706], ["Co", "2i", 0.3845, 0.1082, 0.4145], ["P", "2i", 0.106, 0.7805, 0.6894], ["P", "2i", 0.3066, 0.7081, 0.187], ["O", "2i", 0.0088, 0.3347, 0.8414], ["O", "2i", 0.0092, 0.6196, 0.7066], ["O", "2i", 0.0267, 0.9355, 0.8186], ["O", "2i", 0.0695, 0.2313, 0.4783], ["O", "2i", 0.3553, 0.7538, 0.0535], ["O", "2i", 0.4165, 0.7958, 0.6992], ["O", "2i", 0.423, 0.8662, 0.3588], ["O", "2i", 0.4406, 0.5568, 0.2007]], "relaxed_in": "r²SCAN+U (U = 2.3 eV on Co)", "starting_structure": "a calculated one from the Materials Project"}, "ground_state": {"method": "r²SCAN+U", "program": "our DFT code", "energy_above_hull_meV_per_atom": 0, "magnetic_order": "ferrimagnetic"}, "notes_on_the_results": {"notes": ["The remaining notes are on the crystal's structure and ground state.", "Its opposed Co moments are equal, as in an antiferromagnet, and it counts as ferrimagnetic only because no symmetry relates their sites."]}, "run_times": {"this_property": ["Our DFT code, r²SCAN+U single point with Bader charges (26 atoms, 128 k-points, spin-polarised): 2.1 min on 16 vCPUs (AMD EPYC)."]}}